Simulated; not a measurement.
{"material": "amorphous SiO₂/largely crystalline HfO₂ with an oxide layer of 75% Ta and 25% Sr", "family": "dipole layers between amorphous silica and largely crystalline hafnia", "design": {"dopant": "Ta", "codopant": "Sr", "share": 25}, "added_cations_1e14_per_cm2": {"Sr": 1.81, "Ta": 5.44}, "method": "Learned potentials made this structure. NEP89 quenched the two films, and PET-MAD relaxed them, and then, with every mass set to 25 u, melted the middle of the stack at 5000 K, held it at 3200 K for 4.5 ps, cooled it to 1400 K in 9 ps and then to 100 K, and relaxed it. r²SCAN at 500 eV (PAW, Γ point, dipole correction) then relaxed it for up to 12 steps, towards 0.12 eV/Å. Atoms tagged 0 stayed where the potentials put them, and those tagged 2 moved as one body. The undoped stacks' and crystalline oxides' values were calculated beforehand in the DFT code, with the same PAW files. A threshold shift is the vacuum step of a blank, which is the same stack with a layer of HfO₂, less this stack's.", "check_against_measurements": "This method missed its check: for six elements, differences between mean shifts were 0.32 V off, where 0.25 was allowed and predicting no change gives 0.44. That supports a large change's direction, and not its size. The other quantities are unchecked. Measured with Sr alone, in other stacks: the most negative of five caps of unknown dose (Kirsch et al., Applied Physics Letters, 2008), whose shifts were 0.25 to 0.6 V in size (Sivasubramani et al., VLSI Symposium 2007).", "limits": "There is no silicon channel, gate metal or fixed charge, and the layer was put at the interface by hand. The potentials have no explicit long-range electrostatics. PET-MAD's energies favour large dipoles more than r²SCAN's do, so it probably exaggerates differences between layers. The slab's free faces can set its gap. The melt's height is fixed by an assumed volume for each oxide, which the added thickness mostly repeats.", "note": "This is one small glass. Its step scatters from glass to glass by 0.6 to 1.2 V, depending on the layer, so only the mean of many is a prediction. A state's shares are as the DFT code divides it among the atoms, and another division would give other shares.", "zero_of_the_shifts": "The blank only adds HfO₂ to HfO₂, which should shift nothing, yet its vacuum step lies 0.26 ± 0.05 V from that of the stack with no layer, for an unknown cause. So the zero of these shifts is unsure by about that much, and those from the blank were mostly more negative than the measured ones.", "threshold_shift_of_all_cells_V": {"mean": -0.465, "standard_error": 0.065, "cells": 127, "mean_from_the_stack_with_no_layer": -0.205}, "r2SCAN": {"vacuum_step_hafnia_less_silica_eV": -1.184, "slab_gap_eV": 3.888, "highest_filled_state_shares": {"O": 0.96, "Si": 0.0, "Hf": 0.03, "Ta": 0.01, "Sr": 0.0}, "lowest_empty_state_shares": {"O": 0.38, "Si": 0.0, "Hf": 0.11, "Ta": 0.51, "Sr": 0.0}, "threshold_shift_V": 0.388, "largest_force_left_eV_per_angstrom": 0.04, "dopants": {"Sr": {"effective_coordination_number": 6.06, "oxygen_bond_angstrom": 2.598, "share_of_its_oxygens_on_Si": 0.38, "share_of_its_oxygens_on_Hf": 0.46}, "Ta": {"effective_coordination_number": 5.16, "oxygen_bond_angstrom": 1.943, "share_of_its_oxygens_on_Si": 0.08, "share_of_its_oxygens_on_Hf": 0.81}}, "Si_O_Si_bridges": 47, "oxygens_on_one_Si": 3, "O_O_bonds": 0}, "structure_from_the_learned_potentials": {"cell_angstrom": [10.5, 10.5, 30.0], "elements": "O Si O O Si O O O Si O O O Si Si O O Si O O Si Si Si O O O O O O O Si Si O O Si O Si Si O Si O O O O O O O Si O O Si O Si O Si O Si O O O Si O O O Si O O Si Si O O O O O O Hf O O Hf O Hf O Hf O O Hf O O O O O O Hf O O Hf Hf O O Hf O Hf O O O O O O Hf Hf Hf O Hf O Hf Hf O Hf O O O O Hf O O O Hf Hf O O Hf O O O Hf O O Hf O O O Hf O O O O O Ta Ta O O O Ta Sr O Sr O O O O O O Ta O Ta Ta O O O O", "tags": "1110100111100111100000000110110111001101000010001111101001101001000010112221222212112121221121211111221121111122211211221122122112221211122212211111111111111111111111111", "positions_angstrom": [[0.702, 6.006, 12.429], [9.496, 9.088, 13.686], [5.967, 6.182, 9.366], [5.727, 4.44, 7.585], [4.081, 8.281, 11.896], [9.86, 3.636, 6.185], [4.069, 10.345, 7.924], [7.547, 7.817, 10.68], [0.035, 10.308, 11.421], [7.007, 3.998, 10.048], [5.551, 7.939, 12.548], [3.89, 1.062, 5.581], [5.192, 7.603, 6.369], [6.328, 1.113, 11.076], [1.011, 4.653, 10.193], [3.251, 5.727, 9.372], [1.643, 5.984, 9.497], [2.062, 2.992, 5.934], [9.553, 6.292, 6.343], [6.739, 4.906, 8.742], [4.602, 10.347, 6.378], [10.162, 10.208, 6.811], [0.714, 2.523, 8.121], [4.682, 3.587, 5.497], [3.867, 2.398, 7.84], [8.036, 8.561, 13.171], [1.297, 9.338, 11.565], [0.279, 1.008, 6.014], [9.002, 2.463, 9.353], [8.484, 8.63, 9.628], [3.622, 2.554, 6.22], [1.297, 7.266, 10.399], [5.11, 1.587, 12.067], [6.955, 8.577, 11.987], [6.201, 0.14, 6.546], [4.479, 6.776, 9.213], [1.215, 7.657, 12.004], [0.38, 1.196, 10.625], [4.22, 1.172, 8.866], [3.253, 1.128, 10.201], [7.399, 4.626, 5.609], [4.439, 8.884, 5.671], [8.222, 4.952, 8.056], [5.248, 6.187, 5.574], [5.724, 1.253, 9.552], [1.017, 6.368, 8.05], [5.783, 4.693, 5.992], [9.318, 7.638, 8.679], [0.287, 6.326, 16.915], [0.388, 4.594, 11.708], [3.894, 9.865, 12.16], [3.618, 0.914, 11.779], [9.861, 10.495, 12.91], [8.778, 4.847, 6.509], [6.65, 10.094, 11.496], [7.301, 9.563, 7.049], [8.658, 9.953, 6.27], [6.818, 8.199, 16.619], [7.53, 0.732, 16.323], [10.303, 7.266, 7.434], [7.616, 1.998, 11.468], [10.142, 0.188, 8.365], [4.367, 7.405, 7.74], [8.3, 3.2, 10.612], [7.586, 9.566, 8.651], [0.325, 8.695, 6.781], [10.347, 1.604, 9.132], [0.586, 2.57, 6.506], [9.32, 4.111, 11.486], [6.732, 8.081, 6.646], [9.389, 9.536, 10.582], [4.238, 7.94, 10.324], [8.686, 9.444, 22.489], [5.187, 6.721, 22.688], [1.688, 8.196, 24.074], [6.805, 0.186, 20.902], [3.429, 1.8, 24.497], [10.434, 0.359, 22.967], [5.18, 4.192, 22.491], [10.434, 5.608, 22.974], [7.144, 2.845, 20.628], [5.189, 8.195, 24.078], [3.466, 5.13, 20.84], [1.253, 1.426, 15.236], [6.935, 0.357, 22.975], [6.684, 5.191, 16.885], [6.933, 1.797, 24.503], [6.156, 2.782, 17.923], [10.437, 9.491, 24.441], [1.685, 6.721, 22.686], [4.293, 6.111, 16.26], [8.708, 4.189, 20.314], [1.684, 1.472, 22.682], [1.919, 9.086, 15.791], [8.681, 2.944, 24.078], [1.709, 9.255, 20.354], [3.431, 0.64, 16.925], [1.694, 5.271, 18.897], [5.189, 9.14, 20.333], [6.973, 5.321, 20.8], [1.681, 2.943, 24.075], [6.94, 9.491, 24.451], [3.461, 10.493, 20.699], [6.924, 8.158, 20.435], [3.436, 7.051, 24.497], [3.443, 7.952, 20.761], [2.444, 2.318, 20.116], [5.36, 4.176, 20.396], [8.457, 9.43, 16.975], [4.803, 3.996, 16.683], [10.433, 1.796, 24.499], [3.435, 5.608, 22.972], [8.686, 6.722, 22.687], [10.238, 1.309, 19.026], [1.465, 3.944, 20.404], [8.684, 1.474, 22.685], [0.006, 6.731, 18.908], [0.702, 2.732, 17.988], [3.439, 9.494, 24.449], [10.438, 7.049, 24.502], [10.372, 5.418, 20.843], [8.657, 9.055, 20.372], [5.192, 9.442, 22.492], [5.185, 1.47, 22.689], [10.229, 2.828, 20.489], [8.688, 8.195, 24.075], [6.934, 5.607, 22.976], [10.448, 8.064, 20.562], [6.151, 2.967, 15.421], [3.434, 0.358, 22.972], [6.924, 4.24, 24.452], [1.691, 9.442, 22.488], [10.247, 0.101, 17.292], [5.181, 2.945, 24.077], [4.882, 5.261, 18.675], [10.454, 0.091, 20.712], [3.31, 6.571, 19.318], [8.675, 4.194, 22.494], [6.939, 7.047, 24.503], [1.681, 4.192, 22.492], [0.046, 4.32, 16.974], [10.427, 4.239, 24.448], [3.43, 4.242, 24.449], [4.954, 2.227, 20.012], [2.816, 7.519, 12.607], [1.794, 7.872, 18.798], [1.943, 2.874, 14.272], [1.602, 0.118, 16.611], [8.459, 2.393, 18.498], [3.581, 2.978, 17.85], [9.305, 5.021, 18.574], [3.547, 1.361, 18.88], [4.863, 1.006, 14.751], [1.09, 3.497, 12.676], [1.707, 6.807, 15.03], [8.286, 0.027, 18.938], [9.077, 3.479, 15.93], [0.214, 8.064, 13.345], [9.036, 8.112, 18.438], [1.775, 0.195, 18.733], [5.305, 0.151, 18.808], [7.592, 2.574, 16.579], [2.793, 1.533, 12.998], [5.773, 6.765, 17.233], [6.778, 1.434, 19.4], [4.846, 7.819, 18.626], [1.23, 4.303, 15.306], [9.371, 9.147, 15.273], [3.645, 3.241, 15.012]]}, "structure_after_r2SCAN": {"cell_angstrom": [10.5, 10.5, 30.0], "elements": "O Si O O Si O O O Si O O O Si Si O O Si O O Si Si Si O O O O O O O Si Si O O Si O Si Si O Si O O O O O O O Si O O Si O Si O Si O Si O O O Si O O O Si O O Si Si O O O O O O Hf O O Hf O Hf O Hf O O Hf O O O O O O Hf O O Hf Hf O O Hf O Hf O O O O O O Hf Hf Hf O Hf O Hf Hf O Hf O O O O Hf O O O Hf Hf O O Hf O O O Hf O O Hf O O O Hf O O O O O Ta Ta O O O Ta Sr O Sr O O O O O O Ta O Ta Ta O O O O", "tags": "1110100111100111100000000110110111001101000010001111101001101001000010112221222212112121221121211111221121111122211211221122122112221211122212211111111111111111111111111", "positions_angstrom": [[0.673, 6.013, 12.376], [9.448, 9.097, 13.629], [5.965, 6.179, 9.368], [5.727, 4.44, 7.585], [4.057, 8.283, 11.874], [9.86, 3.636, 6.185], [4.069, 10.345, 7.924], [7.527, 7.808, 10.655], [0.024, 10.313, 11.404], [6.973, 3.973, 10.03], [5.521, 7.921, 12.52], [3.89, 1.062, 5.581], [5.192, 7.603, 6.369], [6.296, 1.11, 11.076], [0.973, 4.67, 10.142], [3.251, 5.727, 9.384], [1.645, 5.995, 9.486], [2.062, 2.992, 5.934], [9.553, 6.292, 6.343], [6.739, 4.906, 8.742], [4.602, 10.347, 6.378], [10.162, 10.208, 6.811], [0.714, 2.523, 8.121], [4.682, 3.587, 5.497], [3.867, 2.398, 7.84], [7.995, 8.56, 13.128], [1.294, 9.355, 11.543], [0.279, 1.008, 6.014], [8.987, 2.444, 9.348], [8.477, 8.626, 9.621], [3.622, 2.554, 6.22], [1.29, 7.286, 10.367], [5.07, 1.583, 12.059], [6.914, 8.567, 11.951], [6.201, 0.14, 6.546], [4.479, 6.776, 9.213], [1.189, 7.674, 11.963], [0.374, 1.203, 10.622], [4.22, 1.172, 8.866], [3.237, 1.122, 10.183], [7.399, 4.626, 5.609], [4.439, 8.884, 5.671], [8.222, 4.952, 8.056], [5.248, 6.187, 5.574], [5.718, 1.263, 9.547], [1.017, 6.368, 8.05], [5.783, 4.693, 5.992], [9.318, 7.638, 8.679], [0.043, 6.464, 16.713], [0.332, 4.619, 11.642], [3.873, 9.862, 12.148], [3.578, 0.908, 11.766], [9.832, 10.509, 12.88], [8.778, 4.847, 6.509], [6.612, 10.086, 11.469], [7.301, 9.563, 7.049], [8.658, 9.953, 6.27], [6.518, 8.388, 16.367], [7.288, 0.827, 15.994], [10.303, 7.266, 7.434], [7.59, 1.99, 11.465], [10.142, 0.188, 8.365], [4.367, 7.405, 7.74], [8.268, 3.186, 10.595], [7.586, 9.566, 8.651], [0.325, 8.695, 6.781], [10.347, 1.604, 9.132], [0.586, 2.57, 6.506], [9.268, 4.141, 11.438], [6.732, 8.081, 6.646], [9.383, 9.525, 10.576], [4.229, 7.956, 10.302], [8.387, 9.607, 22.284], [4.888, 6.884, 22.483], [1.389, 8.358, 23.868], [6.534, 0.35, 20.699], [3.13, 1.962, 24.292], [10.134, 0.522, 22.762], [4.881, 4.354, 22.286], [10.135, 5.77, 22.769], [6.87, 3.014, 20.382], [4.89, 8.357, 23.873], [3.172, 5.295, 20.636], [1.01, 1.48, 15.108], [6.636, 0.52, 22.77], [6.46, 5.38, 16.77], [6.634, 1.96, 24.298], [5.916, 2.85, 17.65], [10.138, 9.653, 24.236], [1.386, 6.883, 22.481], [4.065, 6.245, 16.023], [8.425, 4.364, 20.121], [1.384, 1.634, 22.476], [1.713, 9.118, 15.668], [8.382, 3.106, 23.873], [1.413, 9.395, 20.166], [3.155, 0.712, 16.78], [1.424, 5.415, 18.68], [4.895, 9.294, 20.142], [6.672, 5.479, 20.589], [1.382, 3.106, 23.87], [6.641, 9.653, 24.246], [3.185, 10.656, 20.505], [6.626, 8.317, 20.269], [3.137, 7.214, 24.292], [3.153, 8.112, 20.556], [2.16, 2.478, 19.922], [5.066, 4.334, 20.202], [8.202, 9.555, 16.786], [4.613, 4.124, 16.503], [10.134, 1.959, 24.294], [3.136, 5.771, 22.767], [8.387, 6.884, 22.482], [9.992, 1.474, 18.841], [1.173, 4.097, 20.195], [8.385, 1.637, 22.48], [-0.287, 6.885, 18.695], [0.46, 2.896, 17.852], [3.14, 9.656, 24.244], [10.139, 7.211, 24.297], [10.086, 5.594, 20.633], [8.35, 9.218, 20.175], [4.893, 9.604, 22.287], [4.886, 1.633, 22.484], [9.925, 2.995, 20.302], [8.389, 8.357, 23.87], [6.635, 5.769, 22.771], [10.154, 8.231, 20.352], [6.002, 3.169, 15.212], [3.135, 0.52, 22.766], [6.625, 4.402, 24.247], [1.392, 9.605, 22.283], [9.982, 0.224, 17.153], [4.882, 3.108, 23.872], [4.583, 5.38, 18.462], [10.151, 0.253, 20.518], [3.027, 6.719, 19.116], [8.376, 4.356, 22.289], [6.639, 7.21, 24.298], [1.382, 4.355, 22.287], [-0.163, 4.466, 16.786], [10.127, 4.402, 24.243], [3.131, 4.405, 24.244], [4.691, 2.385, 19.798], [2.786, 7.523, 12.574], [1.506, 8.022, 18.607], [1.813, 2.894, 14.181], [1.341, 0.151, 16.458], [8.196, 2.485, 18.252], [3.353, 3.093, 17.632], [9.058, 5.138, 18.371], [3.268, 1.509, 18.69], [4.787, 1.055, 14.73], [1.029, 3.487, 12.563], [1.651, 6.826, 14.936], [7.95, 0.137, 18.703], [8.891, 3.602, 15.725], [0.15, 8.066, 13.273], [8.71, 8.223, 18.247], [1.496, 0.336, 18.566], [5.024, 0.3, 18.609], [7.414, 2.665, 16.338], [2.72, 1.507, 12.971], [5.515, 6.936, 17.014], [6.505, 1.579, 19.181], [4.587, 7.949, 18.437], [1.105, 4.349, 15.193], [9.283, 9.182, 15.209], [3.508, 3.292, 14.883]]}, "run_times": ["melt and quench of 2 cells with the learned potential PET-MAD, 64 runs (169 atoms): 2,132 to 3,980 s each on 4 vCPUs (AMD EPYC, Intel Xeon).", "r²SCAN relaxation, 128 runs (169 atoms): 130 to 752 s each on 16 vCPUs (AMD EPYC, Intel Xeon).", "HSE06 single point, 4 runs (169 atoms): 419 to 652 s each on 16 vCPUs (AMD EPYC)."]}